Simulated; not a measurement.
{"formula": "SrSnTe2", "space_group": "P2_1/c", "property": "relaxed structure and formation energy", "method": {"name": "r²SCAN+rVV10", "program": "our DFT code"}, "notes": ["DFT took every step of the relaxation. No distortion of lower symmetry was looked for, except any that an order of spins or orbitals brings, so the crystal may be unstable against one.", "The values with spin–orbit coupling rest on a further run, with no atom moved. All the others leave it out. In our tests on six compounds, our DFT code and VASP differed by 0.01 eV per atom on average in the coupling's effect on the formation energy.", "The hull is built from a list of measured and predicted phases of these elements, in the same method. Most of those were relaxed by a learned potential and then loosely by DFT, which in a few left the potential's cell as it was.", "A label such as Te1 counts that element's sites, in the structure's order.", "The formation energy is relative to fcc Sr (ferromagnetic in r²SCAN+rVV10, unlike the real metal; the moments lower that metal by about 8 meV per Sr atom), grey Sn and trigonal Te.", "Without spin–orbit coupling, a narrow gap in r²SCAN+rVV10 of a compound of Sb, Te, Hg or Tl can be too wide as well as too narrow.", "With spin–orbit coupling a gap in r²SCAN+rVV10 is usually too narrow, so it needn't be nearer the real one than the gap without."], "caution": "Some of these results are doubtful; see the notes after them.", "structure": {"cell": {"a": 6.589, "b": 13.169, "c": 6.557, "beta": 89.88}, "sites": [["Sr", "4e", 0.0025, 0.1246, 0.2511], ["Sn", "4e", 0.5193, 0.639, 0.7658], ["Te", "4e", 0.023, 0.1259, 0.7503], ["Te", "4e", 0.4994, 0.6323, 0.235]], "relaxed_in": "r²SCAN+rVV10", "before_relaxation": {"source": "a guess, made by putting other elements into a known structure and scaling its cell", "space_group": "P2_1/c", "cell": {"a": 6.556, "b": 13.079, "c": 6.718, "beta": 97.06}, "sites": [["Sr", "4e", 0.0567, 0.1204, 0.2589], ["Sn", "4e", 0.4588, 0.6307, 0.6982], ["Te", "4e", 0.1249, 0.1239, 0.7668], ["Te", "4e", 0.4301, 0.6619, 0.1084]]}}, "values": {"formation_energy_eV_per_atom": -1.138, "energy_above_hull_meV_per_atom": 24, "cohesive_energy_eV_per_atom": 3.74, "band_gap_eV": 0.83, "gap_is_direct": true, "least_direct_gap_eV": 0.83, "density_g_per_cm3": 5.39, "volume_Å3_per_atom": 35.56, "magnetic_order": "none", "formation_energy_with_spin_orbit_eV_per_atom": -1.127, "band_gap_with_spin_orbit_eV": 0.7, "least_direct_gap_with_spin_orbit_eV": 0.7, "dimensions_of_bonding": 3, "is_polar": false, "nearest_neighbours_Å": {"Sn–Te": 3.02, "Sr–Te": 3.28}, "neighbours": {"Sr": "6 Te at 3.28 to 3.31 Å [SrTe₆ octahedron, angles 86 to 95°]", "Sn": "6 Te (3 at 3.02 to 3.08 and 3 at 3.48 to 3.58 Å)", "Te1": "2 Sn at 3.02 and 3.58 Å and 4 Sr (1 at 3.28, 2 at 3.29 and 1 at 3.30 Å)", "Te2": "4 Sn (2 at 3.02 to 3.08 and 2 at 3.48 to 3.57 Å) and 2 Sr at 3.28 and 3.31 Å"}, "lowest_mixture_of_other_formulas": [{"formula": "SnTe", "space_group": "Fm-3m", "share_of_atoms": 0.5, "formation_energy_eV_per_atom": -0.283, "structure_is_from": "the Materials Project"}, {"formula": "SrTe", "space_group": "Fm-3m", "share_of_atoms": 0.5, "formation_energy_eV_per_atom": -2.04, "structure_is_from": "the Materials Project"}], "energy_above_that_mixture_meV_per_atom": 24}, "notes_on_the_results": {"notes": ["The crystal's relaxation moved far from the starting structure.", "Through its 6 Te, Sr shares edges with 4 Sr and 8 Sn, and corners with 6 Sr (Sr–Te–Sr 175°). Through its 6 Te, Sn shares edges with 8 Sr and 4 Sn, and corners with 6 Sn (Sn–Te–Sn 173 to 176°).", "Another structure of this formula, one from OQMD in space group P4/mmm, lies 8 meV per atom above the crystal.", "No moments survive from a start with parallel spins.", "The band gap is direct, at a point near k = (0.5, 0, 0.46). Here k is in the reciprocal axes of the conventional cell."], "on_the_method": {"known_error": "On compounds with a large volume per atom in our tests, it missed measured formation enthalpies by 0.06 eV per atom and volumes by 1.7% on average. Its competing phases and elements may have used any of our builds. Put on one zero, their energies agreed within 0.13 meV per atom in nine of ten, but about one magnetic run in fifty ended in another state."}}, "run_times": {"relaxation_and_ground_state": ["The learned potential PET-MAD, first guess at the structure, which DFT may not use (16 atoms): 12 s on 4 vCPUs (Intel Xeon).", "Our DFT code, r²SCAN+rVV10 single point, 2 runs (16 atoms): 21 s (24 k-points) and 46 s (16 k-points, spin-polarised) on 4 vCPUs (Intel Xeon).", "Our DFT code, r²SCAN+rVV10 single point (16 atoms, 18 k-points, spin-polarised): 13 s on 16 vCPUs (Intel Xeon).", "Our DFT code, r²SCAN+rVV10 relaxation, 8 runs (16 atoms): from 12 s (12 k-points, 2 steps) to 42 s (48 k-points, 7 steps) on 16 vCPUs (Intel Xeon), summing to 3.1 min.", "Our DFT code, r²SCAN+rVV10 single point with band energies, 5 runs (16 atoms, 48 k-points): from 18 s (bands at 26 k-points) to 41 s (bands at 92 k-points) on 16 vCPUs (Intel Xeon), summing to 2.2 min.", "Our DFT code, r²SCAN+rVV10+SOC single point with band energies, 2 runs (16 atoms, 24 k-points): 42 s (with a search for the band edges over many further k-points) and 47 s (bands at 13 k-points) on 16 vCPUs (Intel Xeon).", "Together these used 2.0 vCPU-hours."]}}